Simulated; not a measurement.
{"formula": "Li2ReCl6", "space_group": "R-3", "property": "altermagnetism and spin splitting", "method": {"name": "r²SCAN+rVV10", "program": "dft", "known_error": "Its classing of a given order agreed with a second analysis for all 137 antiferromagnets in our tests, so it is as sure as the calculated order and structure."}, "notes": ["These values belong to the calculated collinear order, which may well not be the real one, and another order would have others.", "The values leave out spin–orbit coupling.", "The remaining notes are on the crystal's structure and ground state.", "Without a U, the gap in r²SCAN+rVV10 of a compound with moments on an open d shell can be several times too narrow.", "With spin–orbit coupling a gap in r²SCAN+rVV10 is usually too narrow, so it needn't be nearer the real one than the gap without.", "The magnetic orders were compared without spin–orbit coupling, which is strong on Re, and can change which is lowest.", "r²SCAN+rVV10 can choose the wrong magnetic order, or give one to a crystal that really has none."], "structure": {"cell": {"a": 6.192, "c": 17.248}, "sites": [["Li", "6c", 0, 0, 0.3322], ["Re", "3a", 0, 0, 0], ["Cl", "18f", 0.003, 0.3147, 0.0787]], "relaxed_in": "r²SCAN+rVV10", "starting_structure": "a calculated one, made by putting other elements into a structure from the Materials Project or the Crystallography Open Database and relaxing it with the learned potential PET-OMat"}, "values": {"is_altermagnet": false, "largest_spin_moment_within_a_sphere_μB": 1.83}, "ground_state": {"method": "r²SCAN+rVV10", "program": "dft", "energy_above_hull_meV_per_atom": 0, "magnetic_order": "antiferromagnetic"}, "notes_on_the_results": {"notes": ["In the calculated order, spins are opposed in 2/3 of the Re–Re pairs at 6.19 Å and in 2/3 at 6.77 Å. The real crystal's pattern can be another.", "It isn't an altermagnet, since a translation takes one spin's atoms to the other's, which makes the two spins' bands the same at every k-point. None of the orders that were searched is one."]}}